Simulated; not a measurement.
{"formula": "Mg5Te4Se", "space_group": "P3m1", "property": "Bader charges", "method": {"name": "r²SCAN+rVV10, with Bader's analysis of the density", "program": "our DFT code", "known_error": "In our tests on over 100 crystals, our DFT code's and VASP's mean charges of an element differed by 0.01 e in the median, and by about 0.3 e at most, in perchlorates, where our DFT code's match a calculation with all the electrons."}, "notes": ["A Bader charge is not an oxidation state: in a salt it's usually smaller, and in an alloy it also counts how the atoms share the space.", "Our own script averages the atoms' charges, and gives any maximum of the density on a bond between two like atoms of a non-metal or metalloid to those atoms.", "The values leave out spin–orbit coupling.", "The remaining notes are on the crystal's structure and ground state.", "The gap in r²SCAN+rVV10 is typically 20 to 30% too narrow, by our tests.", "With spin–orbit coupling a gap in r²SCAN+rVV10 is usually too narrow, so it needn't be nearer the real one than the gap without."], "structure": {"cell": {"a": 4.49, "c": 36.491}, "sites": [["Mg", "1a", 0, 0, 0], ["Mg", "1a", 0, 0, 0.1911], ["Mg", "1a", 0, 0, 0.3821], ["Mg", "1a", 0, 0, 0.5881], ["Mg", "1a", 0, 0, 0.794], ["Mg", "1b", "1/3", "2/3", 0.0878], ["Mg", "1b", "1/3", "2/3", 0.2788], ["Mg", "1b", "1/3", "2/3", 0.4851], ["Mg", "1b", "1/3", "2/3", 0.691], ["Mg", "1b", "1/3", "2/3", 0.897], ["Te", "1a", 0, 0, 0.1145], ["Te", "1a", 0, 0, 0.3056], ["Te", "1a", 0, 0, 0.5115], ["Te", "1a", 0, 0, 0.7175], ["Te", "1a", 0, 0, 0.9234], ["Te", "1b", "1/3", "2/3", 0.4085], ["Te", "1b", "1/3", "2/3", 0.6145], ["Te", "1b", "1/3", "2/3", 0.8205], ["Se", "1b", "1/3", "2/3", 0.0175], ["Se", "1b", "1/3", "2/3", 0.2086]], "relaxed_in": "r²SCAN+rVV10", "starting_structure": "a calculated one from the Alexandria database"}, "values": {"mean_charges_e": {"Mg": 1.62, "Te": -1.61, "Se": -1.66}, "mean_basin_volumes_Å3": {"Mg": 7.4, "Te": 57.9, "Se": 49.7}}, "ground_state": {"method": "r²SCAN+rVV10", "program": "our DFT code", "energy_above_hull_meV_per_atom": 19, "magnetic_order": "none"}, "run_times": {"this_property": ["Our DFT code, r²SCAN+rVV10 single point with Bader charges (20 atoms, 81 k-points): 23 s on 16 vCPUs (AMD EPYC)."]}}